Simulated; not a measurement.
{"formula": "Cs2Ag2ZrS4", "space_group": "C222", "property": "electric field gradients and quadrupole couplings", "method": {"name": "r²SCAN+rVV10", "program": "dft", "known_error": "In our tests on 74 crystals, 83 quadrupole couplings of various elements lay typically 10% from the measured ones, and within 25% four times in five, though small ones can be far off."}, "notes": ["The gradients are for atoms at rest. Vzz is the tensor's principal value of largest size. A coupling is the size of eQVzz/h, for the isotope's tabulated quadrupole moment Q (Stone, IAEA, INDC(NDS)-0833, 2021). A site's number counts its element's sites in the structure's order.", "The remaining notes are on the crystal's structure and ground state.", "r²SCAN+rVV10 puts Cu's and Ag's filled d levels too high, so such a compound's gap is typically 0.6 to 1.1 eV too narrow, and can close."], "caution": "Some of these results are doubtful; see the notes after them.", "structure": {"cell": {"a": 6.103, "b": 13.83, "c": 6.093}, "sites": [["Cs", "4k", 0.25, 0.25, 0.2725], ["Ag", "2a", 0, 0, 0], ["Ag", "2c", 0.5, 0, 0.5], ["Zr", "2b", 0, 0.5, 0], ["S", "8l", 0.2291, 0.3977, 0.7723]], "relaxed_in": "r²SCAN+rVV10", "starting_structure": "a calculated one, made by putting other elements into a structure from the Materials Project or the Crystallography Open Database and relaxing it with the learned potential PET-OMat"}, "values": {"sites": {"Cs": {"Vzz_1e21_V_per_m2": -3.45, "asymmetry": 0.65, "isotope": "133Cs", "quadrupole_coupling_size_MHz": 0.286, "highest_NQR_line_MHz": 0.059}, "Ag1": {"Vzz_1e21_V_per_m2": -3.31, "asymmetry": 0.73}, "Ag2": {"Vzz_1e21_V_per_m2": -3.37, "asymmetry": 0.8}, "Zr": {"Vzz_1e21_V_per_m2": 0.36, "asymmetry": 0.5, "isotope": "91Zr", "quadrupole_coupling_size_MHz": 1.53, "highest_NQR_line_MHz": 0.44}, "S": {"Vzz_1e21_V_per_m2": 5.48, "asymmetry": 0.64, "Vzz_axis": "at 89° to its shortest bond (to Zr)", "isotope": "33S", "quadrupole_coupling_size_MHz": 9.2, "highest_NQR_line_MHz": 4.9}}}, "ground_state": {"method": "r²SCAN+rVV10", "program": "dft", "energy_above_hull_meV_per_atom": 3, "magnetic_order": "none"}, "notes_on_the_results": {"notes": ["By Löwdin's projections, S's p orbital along the axis of Vzz holds 1.55 electrons, and the two across it 1.60 each on average. These counts move charge from anions to cations, so they compare only between sites with like neighbours, and to about 0.03 electron. In our tests an imbalance of under 0.2 electron followed the gradient poorly.", "Where the asymmetry is near 1, Vzz's sign and axis say little."]}, "run_times": {"this_property": ["r²SCAN+rVV10 single point with electric field gradients (9 atoms, 144 k-points): 40 s on 4 vCPUs (Intel Xeon).", "r²SCAN+rVV10 single point (9 atoms, 144 k-points): 42 s on 4 vCPUs (Intel Xeon).", "Together these used 5.5 vCPU-minutes."]}}